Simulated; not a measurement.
{"material": "ScCu on GaAs(001)", "family": "metallic compounds on III–V and II–VI semiconductors", "design": {"semiconductor": "GaAs", "face": "(001)", "contact": "ScCu"}, "name": "ScCu on GaAs(001)", "semiconductor": "GaAs", "semiconductor_face": "(001)", "contact": "ScCu", "contact_structure": "relaxed from COD 1523972", "contact_space_group": "Pm-3m", "spin": "none, so any magnetic order is left out", "terminating_element": null, "segregated_element": null, "method": "Periodic cells of alternating semiconductor and contact, each with two interfaces and its own orientation of the contact, which takes the strain. The learned potential PET-MAD chose each cell's endings and arrangement. Our DFT code then relaxed all but the semiconductor's middle in r²SCAN (PAW, 480 eV). A barrier joins r²SCAN's Fermi level to the bulk's HSE06 band edges through the electrostatic potential in that middle, with spin–orbit coupling in the valence edge. It and the interface energy are means of the cell's two interfaces. The interface energy is against the bulk semiconductor and the strained contact, whose strain energy is the learned potential's, at the chemical potentials given, which are in the middle of any range that is left free, and against the pure element for any added atoms. That with no reservoir has each cell at the potentials that favour it least, of those that the two crystals allow. A relaxation has settled once its forces are under 0.12 eV/Å and the next step promises under 0.03 eV, or once they are under 0.35 eV/Å and two steps have gained under 0.03 eV.", "check_against_measurements": {"summary": "This method failed its comparison with measurements on such contacts. Against 47 published barriers of cleanly laid contacts on III–V crystals, nearly all pure metals and two on an antimony-covered face, it was 0.30 eV off (root mean square), and 0.19 eV too low on average. The difference between two contacts on one crystal was 0.22 eV off, which is worse than the 0.17 eV of predicting none, though the difference between two semiconductors under one metal did beat that. These compounds, the ordered alloys and interface energies are unchecked. So these values are this method's, and aren't known to be a real contact's.", "properties": {}}, "notes": ["arsenic's chemical potential is against its layers as r²SCAN relaxed them, which lie much further apart than in grey arsenic", "every interface is clean and at 0 K; the search lets the outer 3 to 4 Å of each crystal mix, which for a reactive metal can take up most or all of the contact, as that may be only 11 Å thick", "the search is short and can miss the lowest arrangement, and the barriers have no image lowering or band bending", "the k-mesh is shifted to leave out the zone's centre, so states at a band's very edge aren't sampled; a negative barrier means that the Fermi level lies in the band, and its size is rough", "VASP supplied the band edges' small steps from the k-mesh to the true extrema, and the spin–orbit shift"], "caution": "Some of these results are doubtful; see the notes after them.", "electron_barrier_eV": 0.39, "hole_barrier_eV": 0.83, "hse06_band_gap_eV": 1.23, "interface_energy_J_per_m2": -0.72, "interface_energy_with_no_reservoir_J_per_m2": -0.18, "values_are": "means over the cells", "cells_without_a_result": 0, "barrier_standard_error_eV": 0.13, "barrier_standard_error_is": "from the difference between a cell's two interfaces", "chemical_potentials_against_the_elements_eV": {"Ga": -0.45, "As": -0.45, "Sc": -0.29, "Cu": -0.29}, "cells": [{"contact_face": "(111)", "contact_strains_percent": [5.1, 1.1], "area_angstrom2": 96.5, "formula": "As55Cu30Ga47Sc37", "electron_barrier_eV": 0.38, "hole_barrier_eV": 0.84, "interface_energy_J_per_m2": -0.76, "rough_electron_barriers_at_the_semiconductors_upper_and_lower_faces_from_the_field_in_its_middle_eV": [0.59, 0.18], "k_mesh": [4, 2, 1], "largest_force_eV_per_angstrom": 0.087, "relaxation_settled": true, "thickest_mixed_layer_angstrom": 3.4, "contact_atoms": 67, "contact_atoms_over_3.6_angstrom_from_the_semiconductors": 29, "structure_from_the_learned_potential": {"lattice_angstrom": [[-8.019, 0.0, 0.0], [-4.01, -12.029, 0.0], [0.652, 2.284, 36.116]], "species": ["Cu", "Cu", "Cu", "Cu", "Cu", "Sc", "Sc", "Sc", "Sc", "Sc", "As", "Cu", "As", "Cu", "Cu", "Cu", "Sc", "As", "As", "Cu", "As", "As", "As", "Sc", "Sc", "Sc", "Sc", "Ga", "Sc", "Ga", "Ga", "Ga", "Ga", "Ga", "As", "As", "As", "As", "As", "As", "Ga", "Ga", "Ga", "Ga", "Ga", "Ga", "As", "As", "As", "As", "As", "As", "Ga", "Ga", "Ga", "Ga", "Ga", "Ga", "As", "As", "As", "As", "As", "As", "Ga", "Ga", "Ga", "Ga", "Ga", "Ga", "As", "As", "As", "As", "As", "As", "Ga", "Ga", "Ga", "Ga", "Ga", "Ga", "As", "As", "As", "As", "As", "As", "Ga", "Ga", "Ga", "Ga", "Ga", "Ga", "As", "As", "As", "As", "As", "As", "Ga", "Ga", "Ga", "Ga", "Ga", "Ga", "As", "As", "As", "As", "As", "As", "Ga", "Ga", "Ga", "Ga", "Ga", "Sc", "As", "Sc", "As", "Sc", "As", "As", "As", "Sc", "Sc", "Sc", "As", "Cu", "Cu", "Cu", "Cu", "Cu", "Sc", "Sc", "Sc", "Sc", "Sc", "Cu", "Cu", "Cu", "Cu", "Cu", "Sc", "Sc", "Sc", "Sc", "Sc", "Cu", "Cu", "Cu", "Cu", "Cu", "Sc", "Sc", "Sc", "Sc", "Sc", "Cu", "Cu", "Cu", "Cu", "Cu", "Sc", "Sc", "Sc", "Sc", "Sc"], "cartesian_positions_angstrom": [[-6.198, -0.75, -15.825], [-10.969, -8.277, -15.333], [-2.168, -3.148, -15.74], [-6.351, -10.672, -15.341], [-6.991, -4.948, -15.228], [-3.811, -10.825, -14.553], [-3.705, -1.418, -14.378], [-7.531, -2.294, -14.28], [-3.904, -6.059, -14.171], [-8.36, -7.234, -14.25], [-9.55, -9.583, -13.883], [-9.25, -4.545, -13.919], [-5.136, -3.756, -13.724], [-4.997, -8.679, -13.758], [-1.594, -0.268, -13.28], [-9.714, -11.986, -13.386], [-7.266, -10.05, -12.695], [-1.3, -2.505, -12.326], [-6.282, -7.17, -12.583], [-5.574, -2.123, -12.077], [-9.866, -6.068, -12.067], [-4.754, -10.354, -11.862], [-3.831, -0.513, -11.793], [-7.174, -4.606, -12.047], [-10.762, -8.662, -11.763], [-3.449, -3.757, -11.355], [-7.339, -0.401, -11.181], [-9.05, -10.498, -10.487], [-7.938, -7.572, -10.448], [-6.38, -10.1, -9.892], [-5.587, -5.848, -10.058], [-0.981, -2.184, -9.775], [-6.303, -2.386, -9.764], [-2.987, -6.091, -9.72], [-10.139, -8.179, -8.753], [-5.932, -0.085, -8.657], [-1.909, -0.094, -8.616], [-2.065, -4.056, -8.568], [-5.996, -4.172, -8.252], [-5.97, -7.99, -8.6], [-3.94, -0.055, -7.176], [-11.971, -11.963, -7.158], [-8.062, -8.023, -7.172], [-8.069, -4.06, -7.005], [-3.972, -3.92, -6.978], [-3.983, -8.021, -7.074], [-8.055, -6.076, -5.666], [-8.025, -1.97, -5.713], [-3.988, -6.001, -5.677], [-3.996, -1.944, -5.629], [-8.023, -10.045, -5.764], [-3.999, -10.022, -5.682], [-6.015, -10.024, -4.253], [-6.015, -6.015, -4.253], [-10.024, -10.024, -4.253], [-10.024, -6.015, -4.253], [-2.005, -2.005, -4.253], [-6.015, -2.005, -4.253], [-6.015, -8.019, -2.835], [-6.015, -4.01, -2.835], [-10.024, -8.019, -2.835], [-2.005, -4.01, -2.835], [-2.005, 0.0, -2.835], [-6.015, 0.0, -2.835], [-4.01, -12.029, -1.418], [-4.01, -8.019, -1.418], [-8.019, -12.029, -1.418], [-8.019, -8.019, -1.418], [-8.019, -4.01, -1.418], [-4.01, -4.01, -1.418], [-4.01, -10.024, 0.0], [-4.01, -6.015, 0.0], [-8.019, -10.024, 0.0], [-8.019, -6.015, 0.0], [-8.019, -2.005, 0.0], [-4.01, -2.005, 0.0], [-6.015, -2.005, 1.418], [-10.024, -10.024, 1.418], [-2.005, -2.005, 1.418], [-6.015, -10.024, 1.418], [-6.015, -6.015, 1.418], [-2.005, -6.015, 1.418], [-10.024, -12.029, 2.835], [-10.024, -8.019, 2.835], [-6.015, -12.029, 2.835], [-6.015, -8.019, 2.835], [-6.015, -4.01, 2.835], [-2.005, -4.01, 2.835], [-4.01, -4.01, 4.253], [-8.019, -12.029, 4.253], [-8.019, -4.01, 4.253], [-4.01, -12.029, 4.253], [-4.01, -8.019, 4.253], [-8.019, -8.019, 4.253], [-4.01, -1.989, 5.688], [-8.038, -10.048, 5.684], [-8.011, -2.01, 5.68], [-4.015, -10.035, 5.666], [-4.01, -6.008, 5.673], [-8.02, -6.0, 5.688], [-6.02, -10.183, 7.065], [-6.007, -5.853, 7.091], [-2.013, -5.93, 7.092], [-10.047, -10.126, 7.095], [-1.993, -1.985, 7.105], [-6.016, -2.028, 7.127], [-6.078, -8.041, 8.292], [-10.042, -8.04, 8.449], [-2.158, -3.966, 8.545], [-6.252, -0.032, 8.591], [-5.753, -3.953, 8.642], [-1.75, -0.034, 8.638], [-4.001, -0.018, 9.468], [-7.966, -4.007, 9.582], [-4.156, -8.034, 9.706], [-7.95, -8.002, 9.794], [-7.804, -5.947, 11.239], [-2.283, -4.014, 11.231], [-4.142, -6.077, 11.296], [-10.22, -11.93, 11.346], [-8.096, -10.054, 11.292], [-10.077, -7.923, 11.541], [-4.057, -9.949, 11.498], [-4.074, -1.792, 11.482], [-8.096, -2.168, 11.512], [-1.909, -0.107, 11.534], [-5.846, -3.867, 11.635], [-5.988, -8.114, 12.136], [-9.398, -5.781, 13.213], [-6.863, -5.795, 13.516], [-3.459, -3.167, 13.592], [-3.474, -8.544, 13.64], [-7.405, -0.954, 13.575], [-7.352, -10.426, 13.548], [-4.201, -5.841, 14.088], [-8.557, -3.34, 14.126], [-4.54, -0.895, 14.168], [-4.631, -10.698, 14.263], [-8.609, -8.141, 14.439], [-5.85, -8.135, 14.888], [-5.806, -3.527, 14.837], [-1.864, -1.031, 14.958], [-9.908, -10.608, 14.92], [-9.812, -5.707, 15.637], [-7.219, -10.549, 16.128], [-3.254, -8.161, 16.206], [-7.042, -5.728, 16.118], [-3.283, -3.31, 16.243], [-7.138, -1.057, 16.156], [-8.601, -7.886, 17.115], [-4.451, -5.704, 17.032], [-8.586, -3.544, 16.892], [-4.502, -0.876, 16.949], [-4.502, -10.581, 16.916], [-1.796, -0.882, 17.724], [-9.85, -10.553, 17.77], [-5.89, -8.197, 17.844], [-9.97, -5.773, 18.154], [-5.966, -3.378, 18.042], [-7.25, -10.694, 18.93], [-3.087, -8.192, 18.91], [-7.358, -5.732, 18.774], [-3.4, -3.612, 19.026], [-7.124, -0.868, 19.021], [-8.69, -3.206, 19.595], [-4.385, -1.102, 19.628], [-4.562, -10.532, 19.563], [-8.304, -8.2, 19.833], [-4.845, -5.905, 19.797]]}, "structure_relaxed_in_r2scan": {"lattice_angstrom": [[-8.019, 0.0, 0.0], [-4.01, -12.029, 0.0], [0.67, 2.294, 36.093]], "species": ["Cu", "Cu", "Cu", "Cu", "Cu", "Sc", "Sc", "Sc", "Sc", "Sc", "As", "Cu", "As", "Cu", "Cu", "Cu", "Sc", "As", "As", "Cu", "As", "As", "As", "Sc", "Sc", "Sc", "Sc", "Ga", "Sc", "Ga", "Ga", "Ga", "Ga", "Ga", "As", "As", "As", "As", "As", "As", "Ga", "Ga", "Ga", "Ga", "Ga", "Ga", "As", "As", "As", "As", "As", "As", "Ga", "Ga", "Ga", "Ga", "Ga", "Ga", "As", "As", "As", "As", "As", "As", "Ga", "Ga", "Ga", "Ga", "Ga", "Ga", "As", "As", "As", "As", "As", "As", "Ga", "Ga", "Ga", "Ga", "Ga", "Ga", "As", "As", "As", "As", "As", "As", "Ga", "Ga", "Ga", "Ga", "Ga", "Ga", "As", "As", "As", "As", "As", "As", "Ga", "Ga", "Ga", "Ga", "Ga", "Ga", "As", "As", "As", "As", "As", "As", "Ga", "Ga", "Ga", "Ga", "Ga", "Sc", "As", "Sc", "As", "Sc", "As", "As", "As", "Sc", "Sc", "Sc", "As", "Cu", "Cu", "Cu", "Cu", "Cu", "Sc", "Sc", "Sc", "Sc", "Sc", "Cu", "Cu", "Cu", "Cu", "Cu", "Sc", "Sc", "Sc", "Sc", "Sc", "Cu", "Cu", "Cu", "Cu", "Cu", "Sc", "Sc", "Sc", "Sc", "Sc", "Cu", "Cu", "Cu", "Cu", "Cu", "Sc", "Sc", "Sc", "Sc", "Sc"], "cartesian_positions_angstrom": [[-6.22, -0.758, -15.785], [-11.001, -8.319, -15.299], [-2.288, -3.175, -15.769], [-6.349, -10.798, -15.392], [-6.999, -4.939, -15.235], [-3.835, -10.865, -14.524], [-3.756, -1.406, -14.369], [-7.525, -2.324, -14.282], [-3.83, -6.047, -14.215], [-8.426, -7.257, -14.311], [-9.556, -9.616, -13.889], [-9.267, -4.564, -13.985], [-5.157, -3.762, -13.762], [-4.932, -8.65, -13.721], [-1.637, -0.307, -13.238], [-9.745, -11.968, -13.341], [-7.251, -10.068, -12.754], [-1.277, -2.536, -12.316], [-6.395, -7.256, -12.649], [-5.602, -2.128, -12.094], [-9.886, -6.057, -12.087], [-4.772, -10.366, -11.866], [-3.848, -0.535, -11.762], [-7.153, -4.698, -12.137], [-10.785, -8.664, -11.793], [-3.48, -3.808, -11.469], [-7.362, -0.394, -11.169], [-9.069, -10.478, -10.522], [-7.97, -7.548, -10.49], [-6.398, -10.057, -9.924], [-5.594, -5.734, -10.025], [-1.021, -2.171, -9.765], [-6.304, -2.4, -9.764], [-2.953, -6.045, -9.7], [-10.13, -8.158, -8.718], [-5.909, -0.069, -8.66], [-1.897, -0.055, -8.61], [-2.033, -4.032, -8.511], [-5.99, -4.137, -8.179], [-5.977, -7.946, -8.6], [-3.925, -0.054, -7.183], [-11.944, -11.951, -7.17], [-8.059, -8.007, -7.184], [-8.068, -4.057, -6.967], [-3.946, -3.91, -6.954], [-3.995, -8.023, -7.09], [-8.049, -6.081, -5.644], [-8.023, -1.955, -5.697], [-3.988, -6.007, -5.669], [-3.992, -1.928, -5.611], [-8.02, -10.038, -5.758], [-4.0, -10.017, -5.673], [-6.015, -10.024, -4.253], [-6.015, -6.015, -4.253], [-10.024, -10.024, -4.253], [-10.024, -6.015, -4.253], [-2.005, -2.005, -4.253], [-6.015, -2.005, -4.253], [-6.015, -8.019, -2.835], [-6.015, -4.01, -2.835], [-10.024, -8.019, -2.835], [-2.005, -4.01, -2.835], [-2.005, 0.0, -2.835], [-6.015, 0.0, -2.835], [-4.01, -12.029, -1.418], [-4.01, -8.019, -1.418], [-8.019, -12.029, -1.418], [-8.019, -8.019, -1.418], [-8.019, -4.01, -1.418], [-4.01, -4.01, -1.418], [-4.01, -10.024, 0.0], [-4.01, -6.015, 0.0], [-8.019, -10.024, 0.0], [-8.019, -6.015, 0.0], [-8.019, -2.005, 0.0], [-4.01, -2.005, 0.0], [-6.015, -2.005, 1.418], [-10.024, -10.024, 1.418], [-2.005, -2.005, 1.418], [-6.015, -10.024, 1.418], [-6.015, -6.015, 1.418], [-2.005, -6.015, 1.418], [-10.024, -12.029, 2.835], [-10.024, -8.019, 2.835], [-6.015, -12.029, 2.835], [-6.015, -8.019, 2.835], [-6.015, -4.01, 2.835], [-2.005, -4.01, 2.835], [-4.01, -4.01, 4.253], [-8.019, -12.029, 4.253], [-8.019, -4.01, 4.253], [-4.01, -12.029, 4.253], [-4.01, -8.019, 4.253], [-8.019, -8.019, 4.253], [-4.011, -1.989, 5.679], [-8.048, -10.044, 5.672], [-8.012, -2.007, 5.676], [-4.022, -10.034, 5.654], [-4.013, -6.009, 5.664], [-8.022, -6.002, 5.678], [-6.031, -10.176, 7.062], [-6.011, -5.847, 7.096], [-2.015, -5.93, 7.1], [-10.058, -10.119, 7.101], [-1.999, -1.976, 7.119], [-6.014, -2.033, 7.136], [-6.092, -8.035, 8.271], [-10.063, -8.035, 8.441], [-2.171, -3.966, 8.535], [-6.249, -0.028, 8.58], [-5.737, -3.956, 8.639], [-1.738, -0.024, 8.628], [-3.994, -0.008, 9.465], [-7.966, -4.024, 9.552], [-4.187, -8.039, 9.698], [-7.961, -8.0, 9.779], [-7.794, -5.945, 11.223], [-2.295, -4.009, 11.25], [-4.159, -6.059, 11.291], [-10.24, -11.944, 11.355], [-8.105, -10.043, 11.32], [-10.112, -7.899, 11.516], [-4.063, -9.963, 11.487], [-4.084, -1.791, 11.469], [-8.124, -2.186, 11.499], [-1.908, -0.11, 11.567], [-5.872, -3.84, 11.688], [-5.984, -8.114, 12.144], [-9.383, -5.823, 13.204], [-6.881, -5.81, 13.521], [-3.488, -3.17, 13.604], [-3.491, -8.498, 13.639], [-7.408, -0.996, 13.58], [-7.273, -10.392, 13.555], [-4.228, -5.818, 14.136], [-8.597, -3.371, 14.139], [-4.523, -0.866, 14.164], [-4.581, -10.69, 14.222], [-8.645, -8.175, 14.42], [-5.886, -8.156, 14.828], [-5.837, -3.552, 14.803], [-1.866, -0.998, 14.884], [-9.932, -10.661, 15.032], [-9.776, -5.726, 15.646], [-7.173, -10.491, 16.116], [-3.264, -8.143, 16.208], [-7.026, -5.792, 16.116], [-3.237, -3.303, 16.243], [-7.134, -1.08, 16.16], [-8.582, -7.882, 17.09], [-4.442, -5.676, 17.063], [-8.536, -3.627, 16.861], [-4.473, -0.79, 16.885], [-4.41, -10.616, 16.865], [-1.811, -0.867, 17.698], [-9.835, -10.536, 17.789], [-5.857, -8.207, 17.883], [-9.934, -5.789, 18.153], [-5.912, -3.408, 18.009], [-7.242, -10.712, 18.988], [-3.118, -8.168, 18.944], [-7.318, -5.708, 18.751], [-3.369, -3.66, 19.048], [-7.14, -0.841, 19.061], [-8.628, -3.171, 19.522], [-4.407, -1.1, 19.568], [-4.556, -10.576, 19.527], [-8.285, -8.194, 19.81], [-4.834, -5.932, 19.814]]}}, {"contact_face": "(100)", "contact_strains_percent": [-2.1, -2.1], "area_angstrom2": 80.4, "formula": "As47Cu32Ga39Sc41", "electron_barrier_eV": 0.4, "hole_barrier_eV": 0.82, "interface_energy_J_per_m2": -0.68, "rough_electron_barriers_at_the_semiconductors_upper_and_lower_faces_from_the_field_in_its_middle_eV": [0.57, 0.23], "k_mesh": [4, 4, 1], "largest_force_eV_per_angstrom": 0.06, "relaxation_settled": true, "thickest_mixed_layer_angstrom": 3.8, "contact_atoms": 73, "contact_atoms_over_3.6_angstrom_from_the_semiconductors": 40, "structure_from_the_learned_potential": {"lattice_angstrom": [[4.01, 8.019, 0.0], [-8.019, 4.01, 0.0], [-0.202, 4.406, 39.8]], "species": ["Cu", "Cu", "Cu", "Cu", "Cu", "Cu", "Cu", "Cu", "As", "Sc", "Sc", "Sc", "Sc", "Sc", "Sc", "Sc", "As", "As", "As", "As", "As", "Sc", "Ga", "Sc", "Ga", "Ga", "Ga", "Ga", "As", "As", "As", "As", "As", "Ga", "Ga", "Ga", "Ga", "Ga", "As", "As", "As", "As", "As", "Ga", "Ga", "Ga", "Ga", "Ga", "As", "As", "As", "As", "As", "Ga", "Ga", "Ga", "Ga", "Ga", "As", "As", "As", "As", "As", "Ga", "Ga", "Ga", "Ga", "Ga", "As", "As", "As", "As", "As", "Ga", "Ga", "Ga", "Ga", "Ga", "As", "As", "As", "As", "As", "Ga", "Ga", "Ga", "Ga", "Ga", "As", "As", "As", "As", "As", "Ga", "Ga", "Ga", "Ga", "Sc", "As", "As", "As", "As", "As", "Sc", "Sc", "Sc", "Sc", "Sc", "Sc", "Sc", "As", "Cu", "Cu", "Cu", "Cu", "Cu", "Cu", "Cu", "Cu", "Sc", "Sc", "Sc", "Sc", "Sc", "Sc", "Sc", "Sc", "Cu", "Cu", "Cu", "Cu", "Cu", "Cu", "Cu", "Cu", "Sc", "Sc", "Sc", "Sc", "Sc", "Sc", "Sc", "Sc", "Cu", "Cu", "Cu", "Cu", "Cu", "Cu", "Cu", "Cu", "Sc", "Sc", "Sc", "Sc", "Sc", "Sc", "Sc", "Sc"], "cartesian_positions_angstrom": [[-3.497, 3.148, -15.34], [-1.746, 7.153, -15.386], [-4.593, 6.227, -15.31], [-0.636, 4.0, -15.24], [-2.946, 10.259, -15.072], [0.332, 0.95, -15.113], [1.701, 8.061, -15.035], [2.527, 5.26, -14.88], [-2.581, 5.182, -14.223], [-0.685, 9.171, -14.016], [1.302, 2.976, -13.519], [-5.164, 4.248, -13.418], [-0.128, 6.004, -13.23], [-1.927, 2.812, -12.936], [-3.537, 7.769, -13.17], [-4.381, 11.314, -12.972], [1.253, 8.26, -12.647], [2.222, 5.073, -12.173], [-2.152, 10.027, -12.05], [-4.124, 5.68, -11.45], [0.162, 1.596, -11.432], [-0.326, 8.525, -10.597], [-1.835, 6.0, -10.631], [0.214, 4.098, -10.437], [-2.196, 2.218, -10.138], [-5.889, 5.848, -9.872], [2.739, 5.951, -9.818], [-2.828, 10.04, -9.686], [1.95, 8.055, -8.695], [-1.897, 4.185, -8.609], [-2.051, 7.88, -8.623], [-5.993, 7.946, -8.449], [-6.04, 3.946, -8.42], [-0.007, 8.007, -7.161], [-3.945, 3.98, -7.121], [3.936, 8.075, -7.101], [-0.026, 4.044, -7.024], [-3.96, 7.969, -7.044], [-3.986, 1.978, -5.715], [-3.998, 5.967, -5.675], [-4.024, 10.034, -5.711], [-0.02, 2.018, -5.666], [0.004, 6.055, -5.674], [2.005, 6.015, -4.253], [-2.005, 2.005, -4.253], [-2.005, 6.015, -4.253], [-2.005, 10.024, -4.253], [-6.015, 6.015, -4.253], [2.005, 8.019, -2.835], [-2.005, 4.01, -2.835], [-2.005, 8.019, -2.835], [-6.015, 4.01, -2.835], [2.005, 4.01, -2.835], [-4.01, 8.019, -1.418], [4.01, 8.019, -1.418], [0.0, 4.01, -1.418], [0.0, 8.019, -1.418], [-4.01, 4.01, -1.418], [-4.01, 10.024, 0.0], [0.0, 2.005, 0.0], [0.0, 6.015, 0.0], [-4.01, 2.005, 0.0], [-4.01, 6.015, 0.0], [-2.005, 6.015, 1.418], [-2.005, 10.024, 1.418], [-6.015, 6.015, 1.418], [2.005, 6.015, 1.418], [-2.005, 2.005, 1.418], [-2.005, 8.019, 2.835], [-6.015, 4.01, 2.835], [2.005, 4.01, 2.835], [2.005, 8.019, 2.835], [-2.005, 4.01, 2.835], [0.0, 4.01, 4.253], [0.0, 8.019, 4.253], [-4.01, 4.01, 4.253], [-4.01, 8.019, 4.253], [0.0, 0.0, 4.253], [-0.029, 6.005, 5.719], [-4.016, 2.004, 5.666], [-4.019, 6.003, 5.659], [-3.971, 10.031, 5.668], [-0.029, 2.017, 5.709], [2.042, 6.032, 7.039], [-6.012, 5.965, 7.069], [-1.972, 10.003, 7.103], [-2.064, 2.026, 7.118], [-2.077, 6.025, 7.14], [1.919, 8.023, 8.505], [-5.719, 8.031, 8.457], [-5.878, 3.963, 8.514], [-2.01, 4.024, 8.619], [-2.048, 8.012, 8.606], [0.205, 4.054, 9.59], [0.021, 0.021, 9.687], [-0.037, 7.647, 9.951], [-3.877, 8.076, 10.308], [-5.077, 5.468, 10.593], [-2.915, 4.139, 11.016], [0.371, 2.102, 11.033], [-4.435, 10.488, 11.508], [0.159, 5.609, 11.519], [-0.81, 8.772, 11.992], [-2.331, 6.411, 12.534], [-5.72, 8.106, 12.613], [-0.966, 3.492, 12.875], [1.412, 7.509, 12.955], [-4.029, 2.963, 13.126], [-7.472, 4.58, 13.13], [-2.897, 9.487, 13.309], [-4.911, 5.567, 13.449], [-0.638, 8.473, 14.554], [0.142, 5.514, 14.554], [-1.792, 1.475, 14.634], [-3.828, 7.464, 14.76], [1.08, 2.692, 14.755], [-2.695, 4.671, 14.76], [3.275, 6.707, 14.895], [-5.97, 3.349, 15.01], [-0.85, 3.57, 16.268], [0.12, 0.604, 16.471], [-4.853, 5.49, 16.3], [-3.774, 2.441, 16.378], [1.18, 7.527, 16.357], [2.171, 4.615, 16.27], [-2.802, 9.447, 16.424], [-1.72, 6.59, 16.326], [0.167, 5.499, 18.038], [1.223, 2.613, 17.963], [-3.867, 7.448, 17.919], [-2.809, 4.593, 17.945], [-1.855, 1.506, 18.073], [3.222, 6.558, 17.956], [-5.859, 3.494, 17.905], [-0.781, 8.534, 18.096], [-0.82, 3.513, 19.625], [0.203, 0.498, 19.74], [-4.848, 5.512, 19.581], [-3.87, 2.54, 19.679], [1.206, 7.506, 19.652], [2.233, 4.544, 19.644], [-2.832, 9.533, 19.622], [-1.836, 6.543, 19.695], [0.258, 5.53, 21.304], [1.251, 2.57, 21.257], [-3.895, 7.514, 21.346], [-2.881, 4.491, 21.241], [-1.925, 1.494, 21.259], [3.123, 6.523, 21.428], [-5.787, 3.535, 21.399], [-0.711, 8.55, 21.365], [-0.852, 3.502, 22.876], [0.126, 0.659, 22.997], [-4.81, 5.528, 22.863], [-3.744, 2.545, 23.125], [1.195, 7.548, 23.067], [2.111, 4.474, 23.073], [-2.806, 9.519, 22.769], [-1.769, 6.417, 22.968]]}, "structure_relaxed_in_r2scan": {"lattice_angstrom": [[4.01, 8.019, 0.0], [-8.019, 4.01, 0.0], [-0.241, 4.415, 39.776]], "species": ["Cu", "Cu", "Cu", "Cu", "Cu", "Cu", "Cu", "Cu", "As", "Sc", "Sc", "Sc", "Sc", "Sc", "Sc", "Sc", "As", "As", "As", "As", "As", "Sc", "Ga", "Sc", "Ga", "Ga", "Ga", "Ga", "As", "As", "As", "As", "As", "Ga", "Ga", "Ga", "Ga", "Ga", "As", "As", "As", "As", "As", "Ga", "Ga", "Ga", "Ga", "Ga", "As", "As", "As", "As", "As", "Ga", "Ga", "Ga", "Ga", "Ga", "As", "As", "As", "As", "As", "Ga", "Ga", "Ga", "Ga", "Ga", "As", "As", "As", "As", "As", "Ga", "Ga", "Ga", "Ga", "Ga", "As", "As", "As", "As", "As", "Ga", "Ga", "Ga", "Ga", "Ga", "As", "As", "As", "As", "As", "Ga", "Ga", "Ga", "Ga", "Sc", "As", "As", "As", "As", "As", "Sc", "Sc", "Sc", "Sc", "Sc", "Sc", "Sc", "As", "Cu", "Cu", "Cu", "Cu", "Cu", "Cu", "Cu", "Cu", "Sc", "Sc", "Sc", "Sc", "Sc", "Sc", "Sc", "Sc", "Cu", "Cu", "Cu", "Cu", "Cu", "Cu", "Cu", "Cu", "Sc", "Sc", "Sc", "Sc", "Sc", "Sc", "Sc", "Sc", "Cu", "Cu", "Cu", "Cu", "Cu", "Cu", "Cu", "Cu", "Sc", "Sc", "Sc", "Sc", "Sc", "Sc", "Sc", "Sc"], "cartesian_positions_angstrom": [[-3.531, 3.176, -15.304], [-1.589, 7.116, -15.382], [-4.673, 6.18, -15.317], [-0.641, 4.131, -15.231], [-2.912, 10.325, -15.102], [0.569, 0.934, -15.13], [1.557, 7.938, -15.015], [2.562, 5.286, -14.857], [-2.631, 5.246, -14.226], [-0.731, 9.208, -13.97], [1.289, 3.045, -13.509], [-5.182, 4.279, -13.406], [-0.074, 6.04, -13.252], [-1.926, 2.896, -12.911], [-3.507, 7.801, -13.128], [-4.37, 11.361, -13.023], [1.272, 8.333, -12.623], [2.26, 5.094, -12.121], [-2.161, 10.111, -11.978], [-4.199, 5.709, -11.43], [0.144, 1.604, -11.409], [-0.405, 8.519, -10.657], [-1.831, 5.954, -10.958], [0.205, 4.117, -10.46], [-2.158, 2.115, -10.078], [-5.924, 5.867, -9.808], [2.736, 5.932, -9.755], [-2.824, 10.03, -9.605], [1.965, 8.035, -8.62], [-1.92, 4.164, -8.629], [-2.052, 7.845, -8.624], [-6.029, 7.945, -8.402], [-6.039, 3.953, -8.377], [-0.035, 8.018, -7.164], [-3.93, 3.973, -7.123], [3.943, 8.066, -7.059], [-0.076, 4.032, -7.032], [-3.95, 7.958, -7.048], [-3.99, 1.98, -5.696], [-3.997, 5.96, -5.665], [-4.021, 10.017, -5.688], [-0.019, 2.023, -5.641], [-0.0, 6.053, -5.669], [2.005, 6.015, -4.253], [-2.005, 2.005, -4.253], [-2.005, 6.015, -4.253], [-2.005, 10.024, -4.253], [-6.015, 6.015, -4.253], [2.005, 8.019, -2.835], [-2.005, 4.01, -2.835], [-2.005, 8.019, -2.835], [-6.015, 4.01, -2.835], [2.005, 4.01, -2.835], [-4.01, 8.019, -1.418], [4.01, 8.019, -1.418], [0.0, 4.01, -1.418], [0.0, 8.019, -1.418], [-4.01, 4.01, -1.418], [-4.01, 10.024, 0.0], [0.0, 2.005, 0.0], [0.0, 6.015, 0.0], [-4.01, 2.005, 0.0], [-4.01, 6.015, 0.0], [-2.005, 6.015, 1.418], [-2.005, 10.024, 1.418], [-6.015, 6.015, 1.418], [2.005, 6.015, 1.418], [-2.005, 2.005, 1.418], [-2.005, 8.019, 2.835], [-6.015, 4.01, 2.835], [2.005, 4.01, 2.835], [2.005, 8.019, 2.835], [-2.005, 4.01, 2.835], [0.0, 4.01, 4.253], [0.0, 8.019, 4.253], [-4.01, 4.01, 4.253], [-4.01, 8.019, 4.253], [0.0, 0.0, 4.253], [-0.003, 6.02, 5.682], [-4.016, 2.002, 5.639], [-4.004, 6.009, 5.641], [-3.965, 10.035, 5.661], [-0.009, 2.009, 5.678], [2.049, 6.046, 7.047], [-5.995, 5.985, 7.066], [-1.963, 9.984, 7.102], [-2.045, 2.094, 7.069], [-2.034, 5.972, 7.1], [1.914, 8.08, 8.464], [-5.8, 8.046, 8.452], [-5.902, 3.966, 8.492], [-2.17, 4.019, 8.554], [-2.056, 7.985, 8.566], [0.048, 4.018, 9.51], [-0.004, 0.066, 9.672], [-0.034, 7.697, 9.937], [-3.901, 8.066, 10.266], [-4.984, 5.314, 10.625], [-2.872, 4.105, 11.396], [0.482, 2.14, 11.026], [-4.427, 10.454, 11.43], [0.175, 5.604, 11.398], [-0.788, 8.785, 12.005], [-2.297, 6.445, 12.564], [-5.702, 7.973, 12.566], [-0.842, 3.521, 13.0], [1.367, 7.34, 13.047], [-3.911, 2.782, 13.389], [-7.605, 4.556, 13.1], [-2.917, 9.492, 13.291], [-4.965, 5.485, 13.523], [-0.769, 8.261, 14.586], [-0.118, 5.635, 14.697], [-1.701, 1.377, 14.618], [-3.737, 7.405, 14.738], [1.087, 2.501, 14.846], [-2.68, 4.791, 14.732], [3.345, 6.82, 14.962], [-6.019, 3.462, 14.985], [-0.897, 3.512, 16.297], [0.119, 0.592, 16.622], [-4.803, 5.481, 16.399], [-3.779, 2.45, 16.445], [1.166, 7.565, 16.387], [2.142, 4.633, 16.061], [-2.778, 9.474, 16.394], [-1.787, 6.553, 16.53], [0.288, 5.437, 17.947], [1.288, 2.752, 17.839], [-4.025, 7.59, 17.882], [-2.84, 4.448, 18.118], [-1.941, 1.578, 18.197], [3.157, 6.4, 17.873], [-5.786, 3.462, 17.944], [-0.758, 8.624, 18.158], [-0.773, 3.525, 19.652], [0.19, 0.494, 19.717], [-4.886, 5.559, 19.59], [-3.885, 2.548, 19.799], [1.223, 7.485, 19.641], [2.206, 4.54, 19.694], [-2.876, 9.55, 19.636], [-1.815, 6.543, 19.666], [0.168, 5.609, 21.369], [1.176, 2.47, 21.348], [-3.744, 7.459, 21.373], [-2.837, 4.612, 21.183], [-1.822, 1.466, 21.241], [3.138, 6.636, 21.491], [-5.883, 3.594, 21.437], [-0.803, 8.438, 21.351], [-0.87, 3.532, 22.873], [0.132, 0.64, 23.072], [-4.796, 5.527, 22.866], [-3.737, 2.545, 23.016], [1.15, 7.589, 23.063], [2.142, 4.483, 22.937], [-2.818, 9.536, 22.742], [-1.783, 6.419, 23.095]]}}], "notes_on_the_results": {"notes": ["in cells 1 and 2 the two interfaces together are rich in the semiconductor's anions, as the search could choose among a face's endings and add atoms; a real contact with fewer to draw on could have another barrier", "at electron barriers under 0.23 eV the Fermi level is inside r²SCAN's own conduction band, whose electrons may hold the barrier up", "in all of its cells the two crystals have mixed, so the interface isn't abrupt: the barrier there is that of the mixed layer found, and not of the contact's own crystal and face, and the interface energy includes the heat of that reaction, as far as this thin cell and short search let it go", "the search could add or remove atoms at the chemical potentials given, as if from a reservoir, and the interface energy includes what that gained; had the two crystals been their only source, with pure elements left over, the same cells would give −0.18 J/m², or less if those elements reacted in turn", "the calculated gap is 0.2 to 0.4 eV narrower than the measured one"]}, "run_times": ["structure search with the learned potential PET-MAD, 2 runs (159 to 169 atoms): 716 to 812 s each on 16 vCPUs (AMD EPYC).", "r²SCAN relaxation in our DFT code, 2 runs (159 to 169 atoms): 379 to 530 s each on 16 vCPUs (AMD EPYC, Intel Xeon).", "r²SCAN single point in our DFT code (169 atoms): 499 s on 60 vCPUs (AMD EPYC).", "r²SCAN single point in our DFT code (159 atoms): 248 s on 60 vCPUs (Intel Xeon)."]}